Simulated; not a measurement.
{"formula": "Sc2AuZn2", "space_group": "Cm", "property": "orbital make-up of the electronic states", "method": {"name": "r²SCAN, with Löwdin's projections of the states", "program": "our DFT code", "known_error": "In our tests on 61 crystals, our DFT code and VASP agreed within 0.05 eV on a centre and 1 point on a share nine times in ten, but another choice of orbitals often changes a share by 10 to 60% of itself, and typically moves a centre by 0.1 eV, or by 0.3 for an early metal's d and 0.7 for a metal's p."}, "notes": ["Our DFT code projects the states on free atoms' orbitals, made orthogonal by Löwdin's method, and our own script averages over energy, so counts and shares are approximate.", "A shell's centre is the mean energy of the middle 80% of its filled states, over all its element's atoms, and its marks are the means around their 10% and 90% points. Its count includes its share of the bonds, so a formally empty shell has one too.", "In our tests against measurement (in arXiv:1505.05245 and arXiv:2007.11150), r²SCAN put the d states of Zn and Cd 1.6 to 3.2 eV too high.", "Energies are from the Fermi level, and states are counted down to −12 eV, or −17 for Sc 3d and Zn 3d. A shell may have gaps between its marks, so its centre is a mean and needn't be a level. Weight in a distant band can pull a mark far out, and the centre too.", "Densities of states are of both spins, and are converged to about 5%, except beside narrow peaks and in dips. Those at the Fermi level are averaged over about 0.1 eV, so beside a steep edge they take in its tail.", "The rest of the states lies in shells that aren't named, such as most elements' outer s, or in no orbital, as between the atoms. Most metals' empty p shells aren't projected on, so their neighbours' counts and shares take in part of that weight.", "The d shell of Sc is wide enough to take in part of the neighbours' states, so its weight in the filled states and at the Fermi level can be too high.", "These states are calculated without spin–orbit coupling, which would split Au 5d."], "values": {"filled_shells": {"Sc 3d": {"electrons_per_atom": 2.0, "centre_eV": -1.81, "lower_mark_eV": -5.7, "upper_mark_eV": -0.2}, "Au 5d": {"electrons_per_atom": 9.6, "centre_eV": -5.4, "lower_mark_eV": -6.3, "upper_mark_eV": -4.7}, "Zn 3d": {"electrons_per_atom": 10.0, "centre_eV": -7.47, "lower_mark_eV": -7.9, "upper_mark_eV": -7.0}}, "states_at_the_fermi_level_per_eV_per_atom": 0.61, "mean_states_per_eV_per_atom_in_ranges_from_the_fermi_level": {"−1.5 to 0 eV": 0.56, "−0.3 to 0 eV": 0.63, "0 to 0.3 eV": 0.53, "0 to 1.5 eV": 0.74}, "shares_at_the_fermi_level_percent": {"Sc 3d": 65, "Au 5d": 2, "Zn 3d": 1, "the rest": 33}, "states_at_the_fermi_level_per_eV_per_atom_of_its_element": {"Sc 3d": 0.98, "Au 5d": 0.061, "Zn 3d": 0.012}}, "structure": {"cell": {"a": 15.845, "b": 4.335, "c": 5.402, "beta": 97.75}, "sites": [["Sc", "2a", 0, 0, 0], ["Sc", "2a", 0.2028, 0, 0.8973], ["Sc", "2a", 0.4367, 0, 0.4258], ["Sc", "2a", 0.6482, 0, 0.3509], ["Au", "2a", 0.2583, 0, 0.417], ["Au", "2a", 0.584, 0, 0.8232], ["Zn", "2a", 0.0533, 0, 0.5161], ["Zn", "2a", 0.3828, 0, 0.909], ["Zn", "2a", 0.8292, 0, 0.1627], ["Zn", "2a", 0.8345, 0, 0.6611]], "relaxed_in": "r²SCAN", "starting_structure": "a calculated one from the Alexandria database"}, "ground_state": {"method": "r²SCAN", "program": "our DFT code", "energy_above_hull_meV_per_atom": 51, "magnetic_order": "none"}, "notes_on_the_results": {"notes": ["Within 1.5 eV of the Fermi level the density of states, per eV and atom and averaged over about 0.1 eV, is highest (0.92) at +1.15 eV. Within 1.5 eV of the Fermi level it is lowest (0.36) at −1.40 eV."]}, "run_times": {"this_property": ["Our DFT code, r²SCAN single point with density of states (10 atoms, 567 k-points, 3,072-point k-mesh for the density of states): 2.5 min on 16 vCPUs (Intel Xeon)."]}}